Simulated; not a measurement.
{"material": "amorphous Ga₀.₆Ta₀.₄O₁.₉ on monolayer MoSe₂", "family": "amorphous insulators on monolayer channels", "design": {"channel": "MoSe2", "host": "Ga", "guest": "Ta", "share": 0.4, "nitrogen": 0}, "what": "one periodic stack of amorphous Ga₀.₆Ta₀.₄O₁.₉ and monolayer MoSe₂, with two interfaces", "formula": "Ga26Mo12Ta18H8O88Se24", "method": "A stack is periodic, with one perfect trigonal prismatic sheet of 12 formula units between the two faces of a film of the insulator. The film was melted and quenched alone by the learned potential PET-MAD, with every mass set to 25 u, and four hydrogens on each face, which extra anions balance (two H₂O in an oxide). Restraints kept it within 21 Å, the anions apart, and each hydrogen on an anion near its face. That potential, with D3's dispersion, laid the sheet on the film and set the stack's height. Then r²SCAN+rVV10 relaxed its atoms for up to about eight steps at Γ, and r²SCAN at one other k-point lined up the sheet and the film's middle by the potentials at their atoms. The insulator's edges are medians over 6 cells of the glass alone, which PET-MAD quenched and r²SCAN relaxed. They are from PBE0 with 1/ε∞ of exact exchange, in one snapshot of PET-MAD's zero-point and 300 K vibrations. The sheet is cut from the 2H crystal, as r²SCAN+rVV10 relaxes that. Its edges are the free sheet's in HSE06, each moved as spin–orbit coupling moves r²SCAN's. The code is our DFT code, but for the crystal, the spin–orbit shifts and the glass's ε∞, which are VASP's.", "check_against_measurements": {"summary": "This method failed its check, against 20 barriers for holes by photoemission on MoS₂ and WS₂ of one or more layers. A change of insulator was 1.31 eV off (root mean square), where 0.5 was allowed and predicting no change gives 1.28. The values were 1.0 eV off, and the worst, one each of TiO₂ and ZnO, 2.5 eV. Three changes of channel on silica were 0.95 eV off, against 0.57. Six conduction edges by internal photoemission were from 0.4 eV too low to 1.4 eV too high. These figures are from before hydrogen was tethered to the anions in the melt. The channel's gap, which the barrier for electrons subtracts, is unchecked, as are the density, the permittivity and the bonds.", "properties": {}}, "caveats": ["The barriers rest on the dipoles of the film's faces, which the potential and the assumed amount of hydrogen set, and the standard errors leave that out. The potential feels no long-range field, and nothing keeps a film unpolarised. So a stack's barriers are for the film's middle, between faces whose own can differ by 2 eV. An insulator that is grown on a sheet may meet it quite differently, and its screening of the sheet's gap isn't included.", "A stack has a gap if r²SCAN gives it over 0.3 eV at its one k-point. The others are averaged in, and the mean is unsound if they are the majority.", "By our own rule, a cell is partly crystallised if its cations' strongest Bragg peak is over half a perfect crystal's. Glassy ones have 0.15 to 0.4 of it, and some lie between.", "The hybrid's gaps of these glasses can miss those of real films by about 2 eV either way. Silica's is 9.9 eV against a measured 8.9 (Afanas'ev and Stesmans, 2000).", "The quick quench leaves defects in some films, such as molecules of water, or silicon with under four anions."], "this_stack": {"electron_barrier_ev": 0.883, "hole_barrier_ev": 3.209, "r2scan_gap_at_one_k_point_ev": 2.004}, "mean_of_all_stacks": {"electron_barrier_ev": 0.911, "hole_barrier_ev": 3.182, "percent_with_a_gap": 100.0}, "partly_crystallised": false, "strongest_bragg_peak_of_the_cations": 0.282, "closest_pair_across_without_hydrogen": {"atoms": "Se–O", "angstrom": 3.0}, "hydrogens_on_no_anion": 0, "oxygens_with_two_or_more_hydrogens": 1, "quench_ps": 14.7, "structure_from_learned_potential": {"lattice_angstrom": [[11.46, 0.0, 0.0], [-5.73, 9.924, 0.0], [0.0, 0.0, 26.769]], "sites_fractional": [["Mo", 0.172, 0.6421, 0.0516], ["Se", 0.8396, 0.309, 0.9887], ["Se", 0.8384, 0.3099, 0.1118], ["Mo", 0.3374, 0.9748, 0.0519], ["Se", 0.0066, 0.6438, 0.9895], ["Se", 0.0038, 0.6413, 0.1131], ["Mo", 0.1721, 0.1416, 0.0516], ["Se", 0.8385, 0.8087, 0.9897], ["Se", 0.8378, 0.8092, 0.1135], ["Mo", 0.3388, 0.4761, 0.0524], ["Se", 0.006, 0.1422, 0.9895], ["Se", 0.0055, 0.1423, 0.1126], ["Mo", 0.5057, 0.8097, 0.0518], ["Se", 0.1735, 0.4758, 0.9902], ["Se", 0.1707, 0.4751, 0.1138], ["Mo", 0.5042, 0.3081, 0.0512], ["Se", 0.1715, 0.9749, 0.9899], ["Se", 0.1711, 0.9752, 0.1138], ["Mo", 0.6718, 0.643, 0.0518], ["Se", 0.3371, 0.3097, 0.9902], ["Se", 0.3388, 0.3087, 0.1136], ["Mo", 0.8388, 0.9756, 0.0514], ["Se", 0.5047, 0.6426, 0.9902], ["Se", 0.5062, 0.6435, 0.1139], ["Mo", 0.6725, 0.1421, 0.051], ["Se", 0.3382, 0.8086, 0.9899], ["Se", 0.3384, 0.8086, 0.1137], ["Mo", 0.8388, 0.4759, 0.0505], ["Se", 0.5041, 0.1398, 0.99], ["Se", 0.506, 0.1427, 0.1131], ["Mo", 0.0048, 0.8093, 0.0518], ["Se", 0.6714, 0.4765, 0.9898], ["Se", 0.6718, 0.4742, 0.1121], ["Mo", 0.0059, 0.3089, 0.0512], ["Se", 0.672, 0.9753, 0.9894], ["Se", 0.673, 0.9771, 0.1133], ["O", 0.8695, 0.2495, 0.674], ["O", 0.4983, 0.3922, 0.6939], ["O", 0.6501, 0.1711, 0.8496], ["O", 0.7374, 0.3342, 0.5494], ["O", 0.8008, 0.8876, 0.7233], ["Ga", 0.9597, 0.9634, 0.5825], ["O", 0.1884, 0.7647, 0.6476], ["O", 0.1198, 0.6915, 0.4599], ["O", 0.3682, 0.0511, 0.8115], ["O", 0.8764, 0.6669, 0.5118], ["Ga", 0.7171, 0.4989, 0.2488], ["Ga", 0.1162, 0.4416, 0.5576], ["Ga", 0.0544, 0.4877, 0.3561], ["Ta", 0.6407, 0.3828, 0.7323], ["Ga", 0.045, 0.2599, 0.6574], ["O", 0.0219, 0.548, 0.7106], ["O", 0.2558, 0.2989, 0.6506], ["Ga", 0.5721, 0.2223, 0.573], ["O", 0.8123, 0.5917, 0.3039], ["O", 0.0188, 0.4385, 0.2899], ["O", 0.6107, 0.8746, 0.3375], ["O", 0.3457, 0.6848, 0.7038], ["Ta", 0.7827, 0.1917, 0.8064], ["O", 0.4129, 0.11, 0.4429], ["O", 0.7508, 0.2947, 0.7561], ["O", 0.5794, 0.4541, 0.4605], ["Ta", 0.7995, 0.2322, 0.5129], ["Ga", 0.807, 0.6376, 0.8101], ["Ga", 0.3505, 0.7691, 0.5365], ["O", 0.1407, 0.3375, 0.3504], ["Ta", 0.4487, 0.2877, 0.4338], ["Ta", 0.6784, 0.1567, 0.6905], ["Ta", 0.9491, 0.664, 0.4505], ["O", 0.3569, 0.323, 0.3824], ["O", 0.2265, 0.5759, 0.3864], ["O", 0.1072, 0.8457, 0.2921], ["O", 0.9748, 0.3677, 0.5113], ["O", 0.7533, 0.3001, 0.3238], ["O", 0.8428, 0.5044, 0.4204], ["Ta", 0.0576, 0.5403, 0.8286], ["Ga", 0.3351, 0.0494, 0.7353], ["O", 0.6959, 0.5929, 0.6014], ["Ta", 0.8606, 0.3087, 0.262], ["Ga", 0.5786, 0.6131, 0.4553], ["O", 0.5837, 0.307, 0.3818], ["O", 0.3691, 0.4757, 0.7659], ["O", 0.2599, 0.5924, 0.5376], ["O", 0.9745, 0.001, 0.5172], ["O", 0.5166, 0.149, 0.7195], ["Ga", 0.5087, 0.2042, 0.8387], ["Ga", 0.8621, 0.6262, 0.5791], ["O", 0.7028, 0.0584, 0.7502], ["O", 0.4701, 0.569, 0.6226], ["Ga", 0.4825, 0.9464, 0.3426], ["O", 0.9525, 0.7848, 0.4009], ["O", 0.7914, 0.787, 0.8171], ["O", 0.2804, 0.0382, 0.6555], ["Ga", 0.4893, 0.7329, 0.2913], ["O", 0.5786, 0.9984, 0.4045], ["O", 0.9408, 0.2627, 0.2085], ["Ta", 0.7812, 0.9531, 0.2867], ["O", 0.7705, 0.8567, 0.6054], ["O", 0.0715, 0.4113, 0.6245], ["O", 0.8683, 0.8572, 0.3133], ["O", 0.7911, 0.114, 0.5643], ["Ga", 0.7595, 0.3291, 0.3965], ["Ta", 0.288, 0.3251, 0.7231], ["O", 0.5129, 0.8236, 0.5759], ["O", 0.9909, 0.8186, 0.5992], ["Ta", 0.3208, 0.4676, 0.3693], ["Ga", 0.5403, 0.4544, 0.6288], ["O", 0.5728, 0.1191, 0.6257], ["O", 0.3141, 0.8579, 0.376], ["O", 0.9496, 0.55, 0.6032], ["O", 0.3686, 0.7926, 0.2898], ["Ga", 0.8068, 0.9632, 0.6641], ["Ga", 0.2155, 0.7826, 0.3175], ["O", 0.5048, 0.3075, 0.8895], ["O", 0.4194, 0.5641, 0.425], ["O", 0.2787, 0.8757, 0.5567], ["O", 0.5421, 0.7764, 0.7901], ["O", 0.4185, 0.5609, 0.3129], ["O", 0.7843, 0.0599, 0.4649], ["O", 0.4075, 0.8355, 0.4723], ["O", 0.8635, 0.0535, 0.3644], ["O", 0.1446, 0.2925, 0.5515], ["O", 0.2173, 0.6282, 0.7871], ["O", 0.9161, 0.016, 0.2341], ["O", 0.5523, 0.0747, 0.5313], ["O", 0.6838, 0.5481, 0.8655], ["Ta", 0.1318, 0.1714, 0.5048], ["Ta", 0.1936, 0.7012, 0.7128], ["Ga", 0.2747, 0.7315, 0.4257], ["O", 0.9496, 0.3466, 0.8241], ["O", 0.9342, 0.342, 0.3943], ["O", 0.3133, 0.2402, 0.4858], ["O", 0.6654, 0.9909, 0.6582], ["Ga", 0.6202, 0.0081, 0.5886], ["Ta", 0.9469, 0.7515, 0.3297], ["O", 0.0746, 0.206, 0.4454], ["Ga", 0.5102, 0.0362, 0.4632], ["Ga", 0.9971, 0.222, 0.3893], ["O", 0.7227, 0.3564, 0.6701], ["O", 0.5477, 0.3318, 0.792], ["Ta", 0.728, 0.8889, 0.7852], ["Ga", 0.3846, 0.6396, 0.765], ["O", 0.5835, 0.6617, 0.52], ["Ta", 0.1835, 0.8943, 0.6074], ["O", 0.7748, 0.1112, 0.2767], ["O", 0.2318, 0.8657, 0.7417], ["O", 0.6839, 0.601, 0.2075], ["O", 0.473, 0.0685, 0.304], ["O", 0.1776, 0.0636, 0.5728], ["Ga", 0.5687, 0.2409, 0.3187], ["Ta", 0.5964, 0.7088, 0.5841], ["Ga", 0.928, 0.4392, 0.6546], ["O", 0.8104, 0.044, 0.8281], ["O", 0.0562, 0.65, 0.3488], ["O", 0.121, 0.5703, 0.889], ["O", 0.5485, 0.3582, 0.2753], ["Ga", 0.2934, 0.1851, 0.6177], ["O", 0.9534, 0.6235, 0.8247], ["O", 0.7528, 0.5615, 0.7487], ["O", 0.2738, 0.1686, 0.7468], ["O", 0.6902, 0.7801, 0.4275], ["O", 0.7835, 0.3929, 0.2257], ["O", 0.977, 0.0775, 0.6387], ["O", 0.6383, 0.8103, 0.2501], ["O", 0.1117, 0.2917, 0.723], ["Ta", 0.7184, 0.9499, 0.4111], ["O", 0.6959, 0.2254, 0.4541], ["O", 0.466, 0.2944, 0.5915], ["H", 0.4811, 0.3142, 0.2498], ["H", 0.9689, 0.9729, 0.2291], ["H", 0.9451, 0.18, 0.2085], ["H", 0.6742, 0.6701, 0.2247], ["H", 0.6482, 0.6042, 0.8766], ["H", 0.3592, 0.9665, 0.8217], ["H", 0.5102, 0.2775, 0.9227], ["H", 0.6134, 0.4492, 0.8741]]}, "structure_after_r2scan": {"lattice_angstrom": [[11.46, 0.0, 0.0], [-5.73, 9.924, 0.0], [0.0, 0.0, 26.769]], "sites_fractional": [["Mo", 0.1592, 0.6211, 0.0505], ["Se", 0.8269, 0.2886, 0.9876], ["Se", 0.8253, 0.2876, 0.1117], ["Mo", 0.3254, 0.9537, 0.0506], ["Se", 0.9932, 0.6218, 0.9883], ["Se", 0.9921, 0.6207, 0.1129], ["Mo", 0.1591, 0.1209, 0.0505], ["Se", 0.8257, 0.7875, 0.9884], ["Se", 0.8263, 0.7893, 0.1127], ["Mo", 0.3259, 0.455, 0.0511], ["Se", 0.9931, 0.1215, 0.9881], ["Se", 0.9926, 0.1215, 0.1119], ["Mo", 0.4927, 0.7883, 0.0506], ["Se", 0.1602, 0.455, 0.9886], ["Se", 0.1584, 0.4542, 0.1129], ["Mo", 0.4921, 0.2873, 0.0503], ["Se", 0.1588, 0.954, 0.9885], ["Se", 0.159, 0.9541, 0.1127], ["Mo", 0.6594, 0.622, 0.0512], ["Se", 0.3244, 0.2883, 0.9889], ["Se", 0.3261, 0.2876, 0.1128], ["Mo", 0.826, 0.9548, 0.0501], ["Se", 0.4926, 0.6211, 0.9888], ["Se", 0.493, 0.6222, 0.1132], ["Mo", 0.6598, 0.1215, 0.0497], ["Se", 0.3255, 0.7871, 0.9884], ["Se", 0.3259, 0.7877, 0.1127], ["Mo", 0.8268, 0.4546, 0.0503], ["Se", 0.4917, 0.1196, 0.9883], ["Se", 0.4933, 0.121, 0.1123], ["Mo", 0.9922, 0.7876, 0.0506], ["Se", 0.6607, 0.4564, 0.9894], ["Se", 0.6593, 0.4533, 0.1122], ["Mo", 0.9928, 0.2883, 0.0502], ["Se", 0.6591, 0.9541, 0.988], ["Se", 0.66, 0.9558, 0.1124], ["O", 0.8717, 0.2557, 0.6733], ["O", 0.501, 0.3979, 0.6939], ["O", 0.6521, 0.1784, 0.8495], ["O", 0.7423, 0.3403, 0.5494], ["O", 0.8064, 0.8946, 0.7235], ["Ga", 0.9609, 0.9697, 0.5822], ["O", 0.1867, 0.7696, 0.6471], ["O", 0.1245, 0.6974, 0.4616], ["O", 0.3714, 0.0563, 0.8102], ["O", 0.8775, 0.6715, 0.5111], ["Ga", 0.7229, 0.5037, 0.2482], ["Ga", 0.1202, 0.4475, 0.5575], ["Ga", 0.0561, 0.4911, 0.3581], ["Ta", 0.6443, 0.3893, 0.7329], ["Ga", 0.0459, 0.2657, 0.6569], ["O", 0.0239, 0.5535, 0.71], ["O", 0.2606, 0.3066, 0.6496], ["Ga", 0.5766, 0.2289, 0.5728], ["O", 0.8175, 0.5964, 0.3039], ["O", 0.0227, 0.4462, 0.2918], ["O", 0.6163, 0.8791, 0.3384], ["O", 0.3489, 0.6936, 0.7022], ["Ta", 0.7855, 0.1976, 0.8073], ["O", 0.4136, 0.1125, 0.4421], ["O", 0.752, 0.2991, 0.7559], ["O", 0.5832, 0.4586, 0.4609], ["Ta", 0.8039, 0.2379, 0.5125], ["Ga", 0.8086, 0.6427, 0.812], ["Ga", 0.3539, 0.7761, 0.537], ["O", 0.1437, 0.3424, 0.3514], ["Ta", 0.4534, 0.2923, 0.4338], ["Ta", 0.6807, 0.162, 0.6908], ["Ta", 0.953, 0.6676, 0.4505], ["O", 0.3587, 0.3271, 0.384], ["O", 0.2285, 0.5791, 0.3884], ["O", 0.1115, 0.8481, 0.2935], ["O", 0.9788, 0.375, 0.5112], ["O", 0.7569, 0.3038, 0.3243], ["O", 0.8473, 0.5069, 0.4211], ["Ta", 0.0608, 0.5458, 0.8285], ["Ga", 0.3371, 0.0549, 0.7349], ["O", 0.6988, 0.5993, 0.6016], ["Ta", 0.8676, 0.3154, 0.2624], ["Ga", 0.5826, 0.6177, 0.4558], ["O", 0.5876, 0.3125, 0.3817], ["O", 0.3708, 0.4836, 0.7638], ["O", 0.2649, 0.5991, 0.5384], ["O", 0.978, 0.0067, 0.517], ["O", 0.5183, 0.153, 0.7187], ["Ga", 0.509, 0.2076, 0.8393], ["Ga", 0.8644, 0.6324, 0.5783], ["O", 0.7089, 0.0661, 0.75], ["O", 0.4731, 0.5756, 0.6235], ["Ga", 0.4864, 0.9491, 0.3433], ["O", 0.9529, 0.7876, 0.4017], ["O", 0.7948, 0.7931, 0.8171], ["O", 0.2826, 0.0435, 0.6555], ["Ga", 0.4952, 0.7366, 0.292], ["O", 0.5837, 0.0046, 0.4051], ["O", 0.9521, 0.2717, 0.2104], ["Ta", 0.7865, 0.9584, 0.2864], ["O", 0.7727, 0.8628, 0.6054], ["O", 0.0748, 0.4182, 0.6243], ["O", 0.8742, 0.8633, 0.3133], ["O", 0.7942, 0.12, 0.5642], ["Ga", 0.7621, 0.3321, 0.3967], ["Ta", 0.2914, 0.3312, 0.7219], ["O", 0.5154, 0.8298, 0.5763], ["O", 0.9928, 0.8249, 0.5983], ["Ta", 0.3234, 0.473, 0.3705], ["Ga", 0.5431, 0.4607, 0.629], ["O", 0.5777, 0.1263, 0.6255], ["O", 0.3185, 0.8621, 0.3772], ["O", 0.9507, 0.5555, 0.603], ["O", 0.3724, 0.7941, 0.2919], ["Ga", 0.8093, 0.9686, 0.6646], ["Ga", 0.2189, 0.7848, 0.3191], ["O", 0.5031, 0.3128, 0.8886], ["O", 0.4224, 0.5691, 0.4263], ["O", 0.2835, 0.8832, 0.5571], ["O", 0.5457, 0.7841, 0.7881], ["O", 0.4229, 0.5653, 0.3145], ["O", 0.7899, 0.0699, 0.4648], ["O", 0.4122, 0.8415, 0.473], ["O", 0.8686, 0.0571, 0.3651], ["O", 0.1481, 0.2987, 0.5512], ["O", 0.2198, 0.6355, 0.7858], ["O", 0.9175, 0.0196, 0.2331], ["O", 0.556, 0.0805, 0.5314], ["O", 0.6832, 0.5496, 0.8657], ["Ta", 0.1387, 0.1768, 0.5056], ["Ta", 0.1953, 0.707, 0.7124], ["Ga", 0.2777, 0.7361, 0.427], ["O", 0.9525, 0.3521, 0.8243], ["O", 0.9359, 0.343, 0.3957], ["O", 0.3209, 0.2462, 0.4875], ["O", 0.6677, 0.996, 0.6585], ["Ga", 0.6231, 0.0142, 0.5888], ["Ta", 0.9503, 0.7559, 0.3303], ["O", 0.082, 0.2117, 0.4461], ["Ga", 0.5137, 0.0423, 0.4631], ["Ga", 0.001, 0.225, 0.3904], ["O", 0.7254, 0.3628, 0.6704], ["O", 0.5487, 0.3338, 0.7917], ["Ta", 0.732, 0.8955, 0.7853], ["Ga", 0.387, 0.6482, 0.764], ["O", 0.5862, 0.6667, 0.5206], ["Ta", 0.1854, 0.9007, 0.607], ["O", 0.7827, 0.118, 0.278], ["O", 0.2319, 0.8714, 0.7407], ["O", 0.6877, 0.6039, 0.207], ["O", 0.476, 0.0713, 0.3052], ["O", 0.1818, 0.0713, 0.5725], ["Ga", 0.5727, 0.2445, 0.3185], ["Ta", 0.5984, 0.7143, 0.5844], ["Ga", 0.9289, 0.4442, 0.6544], ["O", 0.8112, 0.0494, 0.8285], ["O", 0.0601, 0.6549, 0.3521], ["O", 0.1279, 0.5771, 0.888], ["O", 0.5549, 0.3636, 0.2756], ["Ga", 0.2982, 0.1912, 0.6179], ["O", 0.9554, 0.6282, 0.8251], ["O", 0.7547, 0.5672, 0.7502], ["O", 0.2762, 0.1744, 0.7455], ["O", 0.6925, 0.7858, 0.4285], ["O", 0.7892, 0.3973, 0.2259], ["O", 0.979, 0.0832, 0.6384], ["O", 0.643, 0.8149, 0.2507], ["O", 0.1144, 0.2966, 0.7217], ["Ta", 0.723, 0.956, 0.4116], ["O", 0.6953, 0.2312, 0.4551], ["O", 0.471, 0.3006, 0.5921], ["H", 0.4815, 0.3258, 0.2521], ["H", 0.9639, 0.9726, 0.2232], ["H", 0.9549, 0.1883, 0.2085], ["H", 0.6812, 0.6762, 0.2233], ["H", 0.6671, 0.61, 0.8859], ["H", 0.3423, 0.9682, 0.8237], ["H", 0.5109, 0.2874, 0.9223], ["H", 0.6092, 0.4504, 0.8745]]}, "definitions": "The barrier for holes is the channel's valence edge less the insulator's, and that for electrons is the insulator's conduction edge less the channel's. By our own rule, the glass's valence edge passes over one filled level for every 20 anions, which in oxides usually puts it 0.2 to 0.7 eV under the highest, and with nitrogen can put it further. Its conduction edge passes over up to as many empty levels that are spread over fewer than ten atoms.", "run_times": ["r²SCAN and HSE06 on the channel in our DFT code, 2 runs (3 to 12 atoms): 10 to 58 s each on 16 vCPUs (AMD EPYC).", "melt, quench and vibrations of the glass with PET-MAD, 6 runs (110 atoms): 1,133 to 1,298 s each on 4 vCPUs (Intel Xeon).", "r²SCAN relaxation of the glass in our DFT code, 6 runs (110 atoms): 248 to 396 s each on 16 vCPUs (AMD EPYC, Intel Xeon).", "levels of the glass in our DFT code, once with HSE06 and twice with dielectric-dependent PBE0, 6 runs (110 atoms): 344 to 570 s each on 16 vCPUs (AMD EPYC).", "melt and quench of the film with PET-MAD, 16 runs (140 atoms): 1,173 to 3,253 s each on 4 vCPUs (AMD EPYC, Intel Xeon).", "relaxation of the sheet on the film with PET-MAD and D3, 16 runs (176 atoms): 311 to 1,115 s each on 4 vCPUs (AMD EPYC, Intel Xeon).", "r²SCAN+rVV10 relaxation of the stack in our DFT code, 16 runs (176 atoms): 82 to 268 s each on 16 vCPUs (AMD EPYC, Intel Xeon)."]}